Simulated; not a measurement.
{"formula": "Rh4Ir3Cu", "space_group": "C2/m", "property": "Mössbauer parameters", "of": {"nucleus": "193Ir"}, "method": {"name": "r²SCAN", "program": "dft", "known_error": "These runs use's own PAW data, which differ from the ground state's."}, "notes": ["Spin–orbit coupling is left out, which can move the gradients at and beside Ir. In our tests it moved some heavy elements' by next to nothing, and Bi's in Bi₂Se₃ by over half.", "Where the asymmetry is near 1, the signs and Vzz's axis say little."], "structure": {"cell": {"a": 8.484, "b": 3.793, "c": 7.614, "beta": 116.83}, "sites": [["Rh", "4i", 0.2451, 0, 0.8699], ["Rh", "4i", 0.2537, 0, 0.379], ["Ir", "2a", 0, 0, 0], ["Ir", "4i", 0.4977, 0, 0.7537], ["Cu", "2c", 0, 0, 0.5]], "relaxed_in": "r²SCAN", "starting_structure": "a calculated one from the Alexandria database"}, "values": {"sites": {"Ir1": {"isomer_shift_mm_per_s": 0.64, "quadrupole_splitting_mm_per_s": -0.62, "Vzz_1e21_V_per_m2": -3.61, "asymmetry": 0.89, "Vzz_axis": "at 46° to its shortest bond (to Ir)"}, "Ir2": {"isomer_shift_mm_per_s": 0.58, "quadrupole_splitting_mm_per_s": -0.44, "Vzz_1e21_V_per_m2": -2.85, "asymmetry": 0.12, "Vzz_axis": "at 41° to its shortest bond (to Rh)"}}, "mean_isomer_shift_mm_per_s": 0.6}, "ground_state": {"method": "r²SCAN", "program": "dft", "energy_above_hull_meV_per_atom": 13, "magnetic_order": "none"}, "notes_on_the_results": {"notes": ["The parameters are for atoms at rest. Velocities are for the γ ray of 73 keV. The splitting has the sign of eQVzz, for the ground level's tabulated quadrupole moment Q of +751 mb (Stone, IAEA, INDC(NDS)-0833, 2021). A site's number counts its element's sites in the structure's order.", "By Löwdin's projections in the DFT code, Ir1's d orbitals hold 7.82 electrons, and dxy + dx²−y² − (dxz + dyz)/2 − dz² is +0.02, with z along the axis of Vzz; Ir2's d orbitals hold 7.84 electrons, and dxy + dx²−y² − (dxz + dyz)/2 − dz² is +0.01, with z along the axis of Vzz. These counts move charge from anions to cations, so they compare only between sites with like neighbours, and to about 0.03 electron. A positive imbalance makes Vzz more positive, but uneven p orbitals, which aren't counted, often outweigh it.", "The isomer shift is against Ir metal, from the density at the nucleus by a straight line that is fitted to the measured shifts of 7 sites. So few sites make the known error itself unsure, and five of them are complex ions, which we calculated in salts of our own choice."]}, "run_times": {"this_property": ["r²SCAN single point with electric field gradients (8 atoms, 3,888 k-points): 36 s on 16 vCPUs (Intel Xeon).", "r²SCAN single point with electric field gradients on a coarser k-mesh as a check (8 atoms, 1,920 k-points): 2.2 min on 4 vCPUs (Intel Xeon).", "r²SCAN single point (8 atoms, 882 k-points): 25 s on 16 vCPUs (AMD EPYC).", "Together these used 25 vCPU-minutes."]}}